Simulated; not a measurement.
{"formula": "Ba2MnPt4Sb3", "space_group": "P-4m2", "property": "altermagnetism and spin splitting", "method": {"name": "r²SCAN", "program": "dft", "known_error": "Its classing of a given order agreed with a second analysis for all 137 antiferromagnets in our tests, so it is as sure as the calculated order and structure."}, "notes": ["In the calculated order, spins are opposed in all of the Mn–Mn pairs at 4.71 Å and in none at 6.67 Å. The real crystal's pattern can be another.", "The values leave out spin–orbit coupling.", "The remaining notes are on the crystal's structure and ground state.", "r²SCAN can give a metal moments that are too large, or that the real one lacks, and can choose the wrong order."], "values": {"is_altermagnet": false, "largest_spin_moment_within_a_sphere_μB": 4.21}, "structure": {"cell": {"a": 4.714, "c": 10.62}, "sites": [["Ba", "2g", 0, 0.5, 0.2521], ["Mn", "1a", 0, 0, 0], ["Pt", "1c", 0.5, 0.5, 0.5], ["Pt", "1d", 0, 0, 0.5], ["Pt", "2g", 0, 0.5, 0.8818], ["Sb", "1b", 0.5, 0.5, 0], ["Sb", "2g", 0, 0.5, 0.6252]], "relaxed_in": "r²SCAN", "starting_structure": "a calculated one from the Alexandria database"}, "ground_state": {"method": "r²SCAN", "program": "dft", "energy_above_hull_meV_per_atom": 62, "magnetic_order": "antiferromagnetic"}, "notes_on_the_results": {"notes": ["It isn't an altermagnet, since a translation takes one spin's atoms to the other's, which makes the two spins' bands the same at every k-point. None of the orders that were searched is one."]}}